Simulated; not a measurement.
{"step": "CHCHCO* → C2H2* + CO*", "face": "Ir(100)", "about": "Part of a network of reactions for the thermal atomic layer deposition of Ir on itself. The slab was cut from the crystal at rev-vdW-DF2's lattice (a = 3.859 Å), and is 7.7 Å thick, with its lowest 60% of atoms held. In rev-vdW-DF2 its surface energy is 22% above that of the lowest face that was tried, (111). In rev-vdW-DF2's tests of this slab with Cl, CO and an adatom, a finer k-mesh than the energies' moved an energy of adsorption by up to 0.009 eV (0.5%), a wider cell (where the site was the same) by 0.02 eV (0.9%), and more held layers by 0.06 eV (3.3%), where the percentages are of those energies' mean size. This face is as it was cut. A real clean Ir(100) takes on a denser, nearly hexagonal top layer, which many adsorbates undo, and which wasn't calculated.", "method": "Plane-wave PAW DFT in our DFT code. rev-vdW-DF2 made the structures and vibrations, from starts that learned potentials proposed, and r²SCAN+rVV10, optB88-vdW and RPBE are single points on those structures. optB88-vdW is close kin to rev-vdW-DF2, so their agreement shows little, and RPBE has no dispersion, so it binds large fragments too weakly. A star marks what is adsorbed. Each fragment is alone in its cell on a clean face, where a film that grows is crowded and rough. Energies are electronic, with no zero-point energy unless they say so. The slab is Ir80, with its lowest 48 atoms held, in a cell of 1.19 nm² by 25 Å, with a dipole correction. Its k-mesh is 2×2 shifted for structures and 3×3 shifted for energies, which are extrapolated from a Gaussian smearing of 0.2 eV. Each energy had a search for lower electronic states. rev-vdW-DF2's also tested for a magnet, and the other methods have spin only where it found one. Wavenumbers are with the slab held still, so by the reduced mass the stretch of a bond to one of its atoms is too low, by up to about half where that atom is much the lighter. Reactants and products are each at their lowest found, and apart, from runs that aren't among those timed here. Atoms count as bonded within 1.22 times the sum of their covalent radii plus 0.1 Å, and hollows of different stacking aren't told apart.", "search": "The learned potential PET-MAD began 18 scans and 40 guesses with the bonds half made, and refined the lowest, which it also tried at 24 other places. Another learned potential climbed from 32 copies of the lowest tops. DFT tried 2 of the lowest paths, and a lower one may exist. Moves between sites and conformers are taken to be faster than the step. One calculator jumped between all these structures, which is the likely cause of any warning on its trajectory's energy.", "known_errors": ["Against 15 barriers of small molecules on Ru, Rh, Ir and NiAl, derived from measurements (three are those of functionals that match molecular beams, one of them RPBE), the mean absolute error was 0.41 eV (46% of the mean size) in rev-vdW-DF2, 0.50 (55%) in r²SCAN+rVV10, 0.35 (39%) in optB88-vdW and 0.16 (18%) in RPBE. On average rev-vdW-DF2 put the 7 from the gas 0.56 eV (77%) too low, the 5 splittings on the surface 0.29 eV (31%) too low and the 3 recombinations 0.28 eV (22%) too high. In rev-vdW-DF2, 29 differences between them of over 0.2 eV (0.87 on average) were 58% off, and 86% had the right sign. So rev-vdW-DF2 missed our pass mark (0.2 eV and 25%, with differences under 50% off and 85% right in sign). RPBE met it. Trends between faces are barely tested. No measured case had a halogen, a precursor or a large ligand, or was on Mo or a silicide.", "A random 162 steps were searched again on PET-MAD alone, about three times as hard and from another seed. In rev-vdW-DF2 its top was over 0.1 eV lower (about 14% of a typical barrier) in 24, and that much higher in 11. Only 10 of the lower ones were converged saddles that lead to the products, and those were at most 0.5 eV lower.", "As a test of the program alone, VASP made r²SCAN+rVV10 single points on the same structures for 1099 steps of smaller fragments without spin. Its barriers differed from our DFT code's by a mean 0.004 eV (0.6% of their mean size), and by at most 0.03."], "outcome": "The top is a saddle that was converged on DFT's forces, with a negative curvature along its mode. DFT relaxations from its two sides gave the structures before and after it. Those could stop at 0.05 eV/Å, so either may be a shelf and no true minimum.", "top_above_the_reactants_eV": {"rev-vdW-DF2": 0.05, "r²SCAN+rVV10": 0.04, "optB88-vdW": 0.07, "RPBE": 0.05, "range": "0.03 eV, of values near zero (0.03 eV without RPBE)"}, "reaction_energy_eV": {"rev-vdW-DF2": -1.49, "r²SCAN+rVV10": -1.59, "optB88-vdW": -1.53, "RPBE": -1.63, "range": "0.14 eV, 9% of their mean size (0.10 eV without RPBE)", "signs": "agree"}, "rates": {"about": "By transition-state theory, at kT/h over the highest in free energy of the top and the two sides, with no tunnelling, diffusion or count of equivalent paths. Where two fragments meet, a constant is per site, and is to be multiplied by both coverages. The adsorbate's atoms vibrate harmonically on a rigid slab, with imaginary modes and those under 50 cm⁻¹ raised to that, which understates the entropy of what is loosely bound.", "°C": [200, 300, 400], "forward": {"rev-vdW-DF2_zero_point_change_to_the_top_eV": -0.03, "rev-vdW-DF2_prefactor_over_the_top_at_300_°C_per_s": "4.2e+12", "log10_rate_constant_per_s": {"rev-vdW-DF2": [12.3, 12.4, 12.5], "r²SCAN+rVV10": [12.5, 12.6, 12.6], "optB88-vdW": [12.1, 12.3, 12.3], "RPBE": [12.3, 12.4, 12.5], "range": [0.4, 0.3, 0.3], "range_without_RPBE": [0.4, 0.3, 0.3]}}, "backward": {"rev-vdW-DF2_zero_point_change_to_the_top_eV": -0.01, "rev-vdW-DF2_prefactor_over_the_top_at_300_°C_per_s": "1.2e+12", "log10_rate_constant_per_s": {"rev-vdW-DF2": [-4.3, -1.4, 0.6], "r²SCAN+rVV10": [-5.2, -2.2, -0.1], "optB88-vdW": [-4.9, -1.9, 0.2], "RPBE": [-5.8, -2.7, -0.5], "range": [1.5, 1.3, 1.1], "range_without_RPBE": [0.9, 0.8, 0.7]}}}, "in_rev-vdW-DF2": {"apart": {"CHCHCO*": "C to 2 Ir (×3)", "C2H2*": "C to 2 Ir (×2)", "CO*": "C to 1 Ir"}, "along_the_path": {"before": {"eV_against_the_top_on_the_structures_mesh": -0.04, "parting_C3–C5_Å": 1.53, "bonded": "C to 2 Ir (×3)"}, "top": {"eV_against_the_top_on_the_structures_mesh": 0.0, "parting_C3–C5_Å": 1.7, "bonded": "C to 2 Ir (×3)"}, "after": {"eV_against_the_top_on_the_structures_mesh": -1.06, "parting_C3–C5_Å": 3.25, "bonded": "C to 2 Ir (×2); C to 1 Ir"}}, "at_the_top": {"bonds_to_the_slab_Å": {"C1–Ir(s)": [2.03, 2.1], "C3–Ir(s)": [2.23, 2.24], "C5–Ir(s)": [2.05, 2.25]}, "own_bonds_Å": {"C1–H2": 1.1, "C1–C3": 1.46, "C3–H4": 1.1, "C3–C5": 1.7, "C5–O6": 1.2}, "bader_charge_e": -0.52, "bader_charges_e": {"C1": -0.23, "H2": 0.09, "C3": -0.22, "H4": 0.09, "C5": 0.8, "O6": -1.04}, "work_function_eV": {"clean": 5.81, "with_it": 5.7}, "d_band_centre_of_the_bonded_atoms_when_clean_eV": -2.02, "largest_move_of_a_slab_atom_Å": 0.13, "wavenumbers_cm-1": "264i 98 160 280 334 364 396 484 520 619 779 953 1041 1096 1171 1657 3012 3035", "structure_Å": "C1 0.00 0.00 1.59; H2 0.08 0.67 2.45; C3 -0.87 -1.16 1.73; H4 -1.53 -1.21 2.60; C5 0.15 -2.52 1.71; O6 0.24 -3.12 2.75; Ir(s) -1.46 0.25 0.10; Ir(s) 1.35 0.19 0.08; Ir(s) -1.41 -2.58 0.11; Ir(s) 1.34 -2.55 0.05"}}, "run_times": ["a search for a fragment's poses with the learned potential PET-MAD (86 atoms): 447 s on 16 vCPUs (AMD EPYC).", "a search for a step's saddles with the learned potential PET-MAD (86 atoms): 1,465 s on 16 vCPUs (Intel Xeon).", "rev-vdW-DF2 search for a saddle and its ends in our DFT code, with the learned potential PET-MAD choosing the steps, 2 runs (86 atoms): 727 to 847 s each on 16 vCPUs (AMD EPYC, Intel Xeon).", "rev-vdW-DF2 relaxation of a slab in our DFT code (80 atoms): 58 s on 16 vCPUs (Intel Xeon).", "rev-vdW-DF2 single point on a slab in our DFT code, with a search for lower electronic states, 3 runs (80 to 86 atoms): 29 to 641 s each on 16 vCPUs (AMD EPYC).", "r²SCAN+rVV10 single point on a slab in our DFT code, with a search for lower electronic states, 2 runs (80 to 86 atoms): 193 to 489 s each on 16 vCPUs (AMD EPYC, Intel Xeon).", "optB88-vdW single point on a slab in our DFT code, with a search for lower electronic states, 2 runs (80 to 86 atoms): 49 to 54 s each on 16 vCPUs (AMD EPYC).", "RPBE single point on a slab in our DFT code, with a search for lower electronic states, 2 runs (80 to 86 atoms): 56 to 97 s each on 16 vCPUs (AMD EPYC, Intel Xeon).", "searches for saddles and their ends with a learned potential, and not DFT (86 atoms): 33 s on one shared H100.", "rev-vdW-DF2 force constants of an adsorbate by finite differences in our DFT code (86 atoms): 682 s on 16 vCPUs (AMD EPYC)."]}